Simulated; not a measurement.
{"formula": "AlMo4S8", "space_group": "F-43m", "property": "a calculation that gave no result", "of": {"calculation": "the phonons' Boltzmann equation", "settings": {"functional": "r2SCAN", "temperature": 300, "grain": 100}}, "method": {"name": "the phonons' Boltzmann equation, for the crystal as relaxed in r²SCAN", "program": "dft"}, "notes": ["The remaining notes are on the crystal's structure and ground state.", "r²SCAN can choose the wrong magnetic order, or give one to a crystal that really has none."], "caution": "The crystal's structure or ground state is in some doubt; see the notes after the results.", "structure": {"cell": {"a": 9.787}, "sites": [["Al", "4a", 0, 0, 0], ["Mo", "16e", 0.3984, 0.3984, 0.3984], ["S", "16e", 0.134, 0.134, 0.134], ["S", "16e", 0.6332, 0.6332, 0.6332]], "relaxed_in": "r²SCAN", "starting_structure": "a measured one from the Crystallography Open Database"}, "ground_state": {"method": "r²SCAN", "program": "dft", "energy_above_hull_meV_per_atom": 0, "magnetic_order": "ferromagnetic", "kind_of_order_is_decided_in_this_method": false}, "notes_on_the_results": {"notes": ["The conductivity isn't settled, since in 2 of the first 2 pairs of displaced supercells the electrons settled with other magnetic moments than the crystal's at rest.", "The remaining notes are on the crystal's structure and ground state.", "The magnetic order is undecided, since the lowest states are too close to rank with confidence.", "A distortion to a lower symmetry strains the crystal by up to 1.2% and shifts atoms by up to 0.05 Å, which is averaged out in the structure that is given.", "In r²SCAN, a gap as narrow as this crystal's is often half the real one, or less."]}, "run_times": {"this_calculation": ["Drawing of randomly displaced supercells: 1 s on 4 vCPUs (AMD EPYC).", "r²SCAN single point, 4 runs (spin-polarised): from 44 s (39 atoms, 32 k-points) to 79 s (65 atoms, 16 k-points) on 16 vCPUs (AMD EPYC), summing to 4.1 min.", "Together these used 66 vCPU-minutes."]}}